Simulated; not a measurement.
{"material": "amorphous C₃₈Si₃₈H₂₄ at 1.773 g/cm³", "nominal_atomic_percent": {"C": 38.0, "H": 24.0, "Si": 38.0}, "how_its_cells_were_made": "Learned potentials (NEPs) cooled 6 melts of about 120 atoms (starting temperature 3200 to 3800 K) at 7 to 130 K/ps, at the stated density. Of several coolings of each, the amorphous one of lowest energy was annealed by the learned potential PET-MAD. The amorphous ones were 6 from the NEP fitted to PBEsol. VASP, in r²SCAN+rVV10 without spin, then relaxed each glass's atoms at 0 K. Springs hindered gas molecules from forming while it was hot. The density is an input. So fast a quench leaves far more dangling bonds than a real film has, and the composition may really crystallise or unmix.", "cell": "Number 6 of 6. One cell's values scatter about the glass's.", "atoms_in_the_cell": {"C": 45, "H": 28, "Si": 45}, "structure": {"method": "A learned potential's quench, last relaxed in r²SCAN+rVV10 by our DFT code.", "cubic_cell_side_angstrom": 11.973, "positions_angstrom": {"C": [[6.75, 8.72, 1.73], [6.44, 6.83, 11.49], [4.37, 1.09, 0.53], [11.79, 7.51, 1.88], [8.05, 7.65, 4.33], [5.37, 4.05, 11.57], [11.12, 4.44, 1.21], [3.63, 6.65, 6.71], [1.73, 11.32, 11.86], [7.4, 3.52, 1.81], [3.65, 7.13, 9.9], [1.62, 4.8, 2.12], [9.55, 8.06, 4.13], [8.9, 6.52, 1.38], [5.73, 1.25, 3.31], [9.76, 9.66, 2.04], [8.52, 4.46, 11.07], [6.28, 5.68, 8.95], [4.26, 9.09, 0.07], [4.37, 3.61, 2.21], [6.48, 5.56, 5.92], [7.75, 10.43, 4.13], [5.35, 8.24, 4.44], [6.19, 9.03, 9.6], [2.66, 8.5, 2.79], [10.85, 4.74, 8.94], [8.6, 8.95, 11.43], [1.78, 8.03, 11.69], [2.24, 2.72, 11.81], [11.24, 9.41, 11.13], [3.74, 6.22, 0.9], [6.63, 11.17, 0.17], [3.44, 4.36, 9.12], [6.44, 8.41, 6.93], [1.33, 5.09, 11.01], [4.88, 10.71, 2.68], [7.45, 11.49, 1.46], [0.24, 6.49, 4.25], [1.22, 6.77, 8.72], [10.88, 6.69, 11.1], [8.44, 4.07, 7.95], [9.68, 6.13, 6.23], [8.72, 7.03, 9.13], [6.22, 5.92, 2.42], [1.98, 9.91, 9.66]], "H": [[10.63, 10.78, 4.68], [5.77, 3.4, 7.44], [3.28, 5.87, 6.01], [11.35, 4.12, 8.19], [2.44, 10.56, 8.92], [0.9, 5.91, 4.9], [2.88, 0.76, 2.84], [0.38, 9.25, 4.04], [3.66, 5.85, 3.67], [3.34, 10.08, 4.92], [6.04, 11.09, 7.68], [8.49, 5.07, 3.8], [8.94, 3.48, 7.17], [4.08, 9.69, 7.78], [0.72, 7.13, 7.81], [5.72, 0.92, 10.11], [5.66, 5.32, 3.14], [11.8, 11.78, 9.76], [3.03, 0.85, 10.1], [9.69, 2.25, 9.79], [9.67, 11.54, 11.88], [6.06, 4.86, 5.18], [1.11, 2.88, 9.32], [11.45, 8.21, 6.2], [8.04, 11.04, 9.71], [8.17, 0.34, 1.4], [10.65, 3.6, 1.73], [2.98, 7.51, 6.5]], "Si": [[5.11, 8.0, 10.7], [2.06, 8.11, 9.72], [6.71, 4.56, 7.53], [2.67, 9.82, 11.45], [3.34, 5.13, 2.41], [5.49, 5.71, 0.66], [3.97, 9.39, 3.75], [8.15, 6.16, 5.36], [7.68, 7.73, 0.51], [10.03, 7.81, 2.33], [0.93, 8.08, 3.29], [5.48, 9.95, 1.09], [5.56, 9.72, 7.97], [9.51, 5.67, 7.95], [5.0, 4.67, 9.84], [2.66, 6.31, 11.37], [2.11, 3.62, 10.15], [7.92, 5.21, 2.35], [5.94, 2.84, 2.67], [9.9, 5.43, 0.17], [6.5, 11.59, 3.24], [0.48, 10.71, 10.56], [4.26, 0.5, 2.36], [9.37, 3.69, 9.55], [3.06, 6.07, 8.45], [0.99, 4.06, 0.6], [7.37, 10.1, 10.66], [7.15, 3.27, 11.96], [6.98, 8.97, 5.15], [3.18, 7.97, 1.16], [2.71, 0.89, 11.58], [7.04, 7.65, 8.54], [5.97, 0.86, 11.58], [4.02, 2.94, 0.53], [9.65, 9.96, 3.94], [7.97, 9.93, 2.26], [11.96, 7.92, 0.08], [0.09, 5.69, 2.49], [10.79, 7.21, 5.29], [6.49, 7.59, 3.13], [9.89, 10.1, 0.23], [7.56, 5.89, 10.28], [9.83, 8.04, 10.37], [0.04, 5.81, 9.89], [5.33, 7.13, 6.02]]}}, "density": {"method": "It's an input.", "g_per_cm3": 1.77}, "pressure": {"method": "The static pressure at that density, in r²SCAN+rVV10 by our DFT code.", "known_error": "It was within 1.5 GPa of VASP's in 19 films. It depends on the quench, and isn't a prediction of a deposited film's stress.", "gpa": -0.9}, "thermal_conductivity": {"method": "Calculated by the harmonic theory of Allen and Feldman, in r²SCAN+rVV10 without spin, by our plane-wave PAW DFT code. That relaxed the cell's atoms again at its volume, to 0.003 eV/Å, and found its force constants by perturbation theory, at 500 eV and the k-point (¼, ¼, ¼). They were interpolated to 4×4×4 wavevectors. The long-ranged forces of the Born charges are left out in this cell, where the filled and empty levels at that k-point, which may be a defect's, lie within 0.5 eV, and the levels there are smeared by 0.05 eV. A mode's diffusivity sums its couplings to the others by the heat flux, and we gave that sum's delta function a Gaussian's standard deviation of 1.8 meV, which is four spacings of the lower half of the modes. The modes have Bose–Einstein statistics, and the structure is frozen at every temperature. Anharmonicity, the long free paths of sound waves, any electrons' heat and a film's interfaces are left out.", "known_error": "It failed its check, and can read far too low. For 17 films of silicon nitride, silicon and carbon at room temperature, it gave a median 0.7 of the measured value, and 0.4 to 1.0 for eight in ten. It told them apart no better than one constant does. Hydrogenated silicon came out at a third of the measured value, and a bulk diamond-like carbon at under a tenth. Three carbon films read 0.8 to 1.5 at room temperature, and 0.4 to 0.9 at 100 K.", "cautions": ["Some of these results are doubtful; see the notes after them."], "at_300_k_w_per_m_k": 0.562, "along_x_y_and_z_at_300_k_w_per_m_k": [0.728, 0.449, 0.509], "by_temperature_w_per_m_k": {"100 K": 0.254, "150 K": 0.373, "200 K": 0.458, "250 K": 0.518, "300 K": 0.562, "400 K": 0.619, "500 K": 0.651, "600 K": 0.672}, "notes_on_the_results": {"cautions": ["In this cell, halving or doubling the Gaussian changes the value at 100 K by 14%."]}}, "notes_on_the_results": {"remarks": ["The cells that count have small voids, as 4% of their volume lies over 2.5 Å from any atom."]}, "run_times": ["r²SCAN+rVV10 relaxation, perturbation theory and Allen–Feldman sums in our DFT code (118 atoms): 1,591 s on 16 vCPUs (AMD EPYC)."]}